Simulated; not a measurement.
{"formula": "In2Te3", "space_group": "Imm2", "property": "an insulator's quasiparticle gap, with spin–orbit coupling", "method": {"name": "G₀W₀ with spin–orbit coupling, starting from the crystal as relaxed in r²SCAN+rVV10", "program": "dft", "run_in": "G₀W₀ with spin–orbit coupling", "as_run": ["G₀W₀ from r²SCAN, by the DFT code, on the structure that r²SCAN+rVV10 relaxed in the DFT code, with the screening's full dependence on frequency and without phonons. Each band edge is then moved as spin–orbit coupling moves it in r²SCAN."], "by_quantity": ["band gap, least direct gap: G₀W₀ from r²SCAN, plus r²SCAN's shift by spin–orbit coupling"], "in_general": "One step of many-body perturbation theory corrects the band edges, usually r²SCAN's. With elements beyond Ni, each then moves as spin–orbit coupling moves it in r²SCAN. Excitons and phonons are left out. On 23 heavy-atom crystals it missed measured gaps by 0.2 eV on average and 0.9 at worst, mostly too wide. Beyond those, CsF's was 0.8 too narrow. Copper's filled d levels make gaps about 1 eV too narrow, probably partly because our basis is incomplete. The DFT code calculates the quasiparticle levels, and r²SCAN's with and without the coupling. Our own scripts extrapolate the first in plane waves and k-points, interpolate them onto the crystal's denser bands, and add the coupling's effect.", "caveats": ["No parameter was fitted to measurement, but r²SCAN is G₀W₀'s usual start here because it came nearest to measured gaps in tests, which may have included this crystal.", "The real crystal is zinc blende with a third of its In sites empty, at random or in a large superstructure. This is a small ordered model of it, in Imm2."]}, "notes": ["G₀W₀ from r²SCAN, by the DFT code, on the structure that r²SCAN+rVV10 relaxed in the DFT code, with the screening's full dependence on frequency and without phonons. Each band edge is then moved as spin–orbit coupling moves it in r²SCAN."], "structure": {"cell": {"a": 4.377, "b": 13.18, "c": 6.246}, "sites": [["In", "4d", 0, 0.16, 0], ["Te", "2a", 0, 0, 0.2784], ["Te", "4d", 0, 0.3502, 0.2086]], "relaxed_in": "r²SCAN+rVV10", "starting_structure": "a calculated one from the Materials Project"}, "values": {"band_gap_by_G₀W₀_plus_r²SCAN's_shift_by_spin–orbit_coupling_in_eV": 1.09, "least_direct_gap_by_G₀W₀_plus_r²SCAN's_shift_by_spin–orbit_coupling_in_eV": 1.09, "excess_of_the_least_direct_gap_over_the_band_gap_by_G₀W₀_plus_r²SCAN's_shift_by_spin–orbit_coupling_in_eV": 0}, "notes_on_the_results": {"notes": ["Band gap in G₀W₀, with spin–orbit coupling: 1.09 eV, direct, at Γ. Other k-points, in another valley or along a flat band, lie so near an edge in energy that whether the gap is direct is too close to tell. Taken at face value, the valence band is 0.05 eV lower at the zone-boundary point k = (0, 1, 0) than at Γ. Here k is in the reciprocal axes of the conventional cell. Without the coupling the band gap is 1.13 eV. The steps and the error that follow are of that gap.", "In r²SCAN without rVV10, G₀W₀'s two edge states lie 0.58 eV apart. With bare exact exchange in place of r²SCAN's exchange and correlation they would lie 5.9 eV apart, so screening takes back 4.8 eV. The quasiparticles' weights Z are 0.74 at the top and 0.78 at the bottom.", "Convergence: 72 k-points, with the screening and the empty bands cut off at 100 eV, give an unconverged 1.09 eV. Extrapolating the mesh, from 32 and 72 points, changes that by +0.04 eV. Extrapolating the basis, by runs with harder PAW files and cutoffs of up to 260 eV on a coarser mesh, and by a remainder that is fitted to higher cutoffs in small cells, changes it by +0.01 eV. The numerical error is about ±0.06 eV, mostly from the basis."], "on_the_method": {"caveats": ["The numerical error is about ±0.06 eV, mostly from the basis."], "uncertainty_of_the_calculation": {"band gap": "0.06 eV"}}}, "run_times": {"this_calculation": ["G₀W₀@r²SCAN quasiparticle energies with their ground state, 5 runs (5 atoms): from 51 s (4 k-points, 446 bands, 100 eV screening cutoff) to 16 min (4 k-points, 1,760 bands, 260 eV screening cutoff) on 4 vCPUs (Intel Xeon), summing to 27 min.", "G₀W₀@r²SCAN quasiparticle energies with their ground state (5 atoms, 72 k-points, 446 bands, 100 eV screening cutoff): 12 min on 16 vCPUs (Intel Xeon).", "r²SCAN+rVV10 single point with band energies, 2 runs (5 atoms, 135 k-points): 18 s (bands at 2 k-points) and 24 s (bands at 21 k-points) on 4 vCPUs (Intel Xeon).", "r²SCAN single point, 2 runs (5 atoms): 7 s (192 k-points) and 11 s (48 k-points) on 4 vCPUs.", "r²SCAN single point with band energies, 3 runs (5 atoms, 135 k-points): from 7 s (bands at 2 k-points) to 29 s (bands at 110 k-points) on 4 vCPUs, summing to 46 s.", "r²SCAN+SOC single point with band energies (5 atoms, 72 k-points, with a search for the band edges over many further k-points): 2.0 min on 16 vCPUs (Intel Xeon).", "Together these used 5.6 vCPU-hours."]}}